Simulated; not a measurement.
{"formula": "Ti5CuZn2", "space_group": "I4/mmm", "property": "electric field gradients and quadrupole couplings", "method": {"name": "r²SCAN", "program": "dft", "known_error": "In our tests on 74 crystals, none a known magnet or with a U, 83 quadrupole couplings lay typically 10% from the measured ones, but small ones can be far off, and in four salts with nearly degenerate d orbitals Fe's Mössbauer splittings were mostly 1.6 to 3 times too large."}, "notes": ["The gradients are for atoms at rest. Vzz is the tensor's principal value of largest size. A coupling is the size of eQVzz/h, for the isotope's tabulated quadrupole moment Q (Stone, IAEA, INDC(NDS)-0833, 2021). A site's number counts its element's sites in the structure's order.", "The gradients are those of the magnetic state, whose order, uneven filling of the orbitals or slight distortion can give a site a gradient or an asymmetry that the structure's symmetry forbids. Where it makes a site's atoms differ, the largest is given. An NQR line leaves out the hyperfine field of that order, which would split it.", "The remaining notes are on the crystal's structure and ground state.", "r²SCAN can give a metal moments that are too large, or that the real one lacks, and can choose the wrong order."], "caution": "Some of these results are doubtful; see the notes after them.", "structure": {"cell": {"a": 3.928, "c": 16.167}, "sites": [["Ti", "2a", 0, 0, 0], ["Ti", "8g", 0, 0.5, 0.1275], ["Cu", "2b", 0, 0, 0.5], ["Zn", "4e", 0, 0, 0.2512]], "relaxed_in": "r²SCAN", "starting_structure": "a calculated one from the Alexandria database"}, "values": {"sites": {"Ti1": {"Vzz_1e21_V_per_m2": 0.2, "asymmetry": 0.0, "isotope": "49Ti", "quadrupole_coupling_size_MHz": 1.21, "highest_NQR_line_MHz": 0.26}, "Ti2": {"Vzz_1e21_V_per_m2": 0.77, "asymmetry": 0.54, "isotope": "49Ti", "quadrupole_coupling_size_MHz": 4.62, "highest_NQR_line_MHz": 0.959}, "Cu": {"Vzz_1e21_V_per_m2": 0.64, "asymmetry": 0.0, "Vzz_axis": "along c", "isotope": "63Cu", "quadrupole_coupling_size_MHz": 3.43, "highest_NQR_line_MHz": 1.71}, "Zn": {"Vzz_1e21_V_per_m2": -4.52, "asymmetry": 0.0, "isotope": "67Zn", "quadrupole_coupling_size_MHz": 13.3, "highest_NQR_line_MHz": 4.0}}}, "ground_state": {"method": "r²SCAN", "program": "dft", "energy_above_hull_meV_per_atom": 72, "magnetic_order": "antiferromagnetic"}, "notes_on_the_results": {"notes": ["By Löwdin's projections, Cu's d orbitals hold 9.62 electrons, and dxy + dx²−y² − (dxz + dyz)/2 − dz² is −0.01, with z along the axis of Vzz. These counts move charge from anions to cations, so they compare only between sites with like neighbours, and to about 0.03 electron. A positive imbalance makes Vzz more positive, but uneven p orbitals, which aren't counted, often outweigh it.", "At Ti1, Ti2 and Zn, a coarser mesh of k-points may change the gradient by up to a quarter, or by 0.04 × 10²¹ V/m² where it is small."]}, "run_times": {"this_property": ["r²SCAN single point with electric field gradients, 2 runs (16 atoms, spin-polarised): 26 s (507 k-points) and 37 s (768 k-points) on 16 vCPUs (AMD EPYC).", "r²SCAN single point (16 atoms, 392 k-points, spin-polarised): 55 s on 16 vCPUs (Intel Xeon).", "Together these used 31 vCPU-minutes."]}}